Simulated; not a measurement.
{"film": "amorphous In–Zn oxide (In:Zn = 2:1)", "defect": "two H in an oxygen vacancy", "method": "Plane-wave PAW DFT in VASP 6.6.1, with the potentials In_d, Ga_d_GW, Zn, O and H, at 450 eV, in a periodic amorphous cell of about 72 metal atoms, made self-consistent at the one k-point (¼, ¼, ¼). Each run begins with a rough one in PBEsol, which in a charged cell gives a BRMIX warning, as it starts from neutral atoms. Every run is a single point at a structure that r²SCAN relaxed in our DFT code, in a cell that a learned potential had quenched. A defect's structure is a minimum from a search about one site. It needn't be the lowest there, nor its charge the stable one. The cell has one defect for about 100 O, and a uniform background cancels any charge. Its O are matched to the perfect film's by the least movement, which also names any vacant site, and a distance from the defect is from the nearest of that site and its H. r²SCAN and LAK are meta-GGAs, and HSE06 is a screened hybrid. A shift is a core electron's binding energy, as XPS sees it, less its element's mean in the perfect cell. An initial-state shift has no hole, and is that of the depth of r²SCAN's 1s level, for the metals too. A shift with the hole comes from the cost in total energy of taking an electron from one atom's O 1s, In 3d, Ga 2p or Zn 2p shell and out of the cell, while the valence electrons relax, without spin, and the atoms and the other core electrons are held. That cost less the 1s level's depth is set against its mean over eight O, or two atoms of that metal, drawn at random from the perfect cell, and the difference is added to the initial-state shift. A defect's cell is aligned with the perfect one on the levels of the half of the atoms that lie furthest from the defect. The atoms described are any hydroxyl's O, the nearest metal to any H on metal and, where electrons are trapped, the nearby metal or pair of metals whose spheres gain most s electrons in r²SCAN. Beside an H, those must also match the metals that hold the electrons in our DFT code. If that leaves no O or no metal, the most changed one is added, which is that within 4 Å whose 1s level the defect moves most, up or down. In, Ga and Zn count as bonded to O within 2.65, 2.35 and 2.5 Å, and to H within 2.45, 2.2 and 2.25, and H to O within 1.3.", "film's_making": "The film is modelled by 8 cubic, periodic and stoichiometric cells of 168 atoms, with no surface and no hydrogen of their own. A learned potential cooled each from a melt, at 30 K/ps from 1,900 to 700 K, at no pressure. Most compositions were cooled more slowly, but those like this one then tend to crystallise. r²SCAN relaxed the cells to zero pressure, though a cube keeps a shear stress of about 1 GPa, and aged them: it put a vacancy (neutral, and +2) or a proton at each O, or a hydride beside each metal atom, relaxed, undid that and relaxed again, and kept any form that was over 0.04 eV lower with no O–O or metal–metal bond. A wider search can still find lower ones. A sputtered or ALD film isn't made so, and its structure may differ.", "known_errors": "An initial-state shift can have the wrong sign beside a defect: in our first 450 or so defects, r²SCAN's hole added 0.4 to 1.0 eV at a hydroxyl, and took 0.3 to 1.0 eV from a metal with trapped electrons, 0.2 ± 0.1 from a hydride's metal and 0.1 ± 0.2 from an O beside a vacancy. Beside a charged defect that was alone, with no free carriers, the shifts would be roughly 0.2 eV higher for each positive charge and lower for each negative one, which can be 100% of them, and that isn't added. The few drawn atoms leave the zero of the shifts with a hole unsure by about 0.04 eV, or 8% of a shift of 0.5 eV. In five defects' cells, a cutoff of 600 eV or four k-points moved r²SCAN's shifts by at most 0.01 eV, or 2% of their mean size. Between gases, such shifts were within about 5% of those of PySCF with all electrons, though each metal had only two or three gases. No larger cell was tried, and no second code has repeated a film.", "lab_check": "Against hydroxyls' measured O 1s shifts in eight crystalline hydroxides and oxyhydroxides, r²SCAN's were 14% (0.16 eV) off on average, mostly too small, which passes our bar of 25%. LAK's and HSE06's were 12% off. In amorphous InGaZnO₄, ZnGa₂O₄ and ZnAl₂O₄, seven separations of O 1s from a metal's line, less the same in that metal's own oxide, were 92% (0.23 eV) off in r²SCAN, which misses that bar, though the sources themselves scatter by 0.1 to 0.3 eV. The shifts of metal–metal bonds in GaSe and InSe had the right sign and were 33% too small, but are too few for a test. No shift at a vacancy or a hydride was checked.", "series": "XPS shifts: pairs of H in oxygen vacancies in amorphous In–Zn oxide (In:Zn = 2:1)", "cell": {"name": "cell 4, site 82", "atoms_with_no_defect": "In48 Zn24 O96", "side_Å": 13.02, "film's_density_g/cm³": 6.48}, "charge": "0", "hydrogen_is": "two H on metals", "metals_about_the_vacant_site_in_the_perfect_film": "In2Zn2", "atoms_within_4_Å_of_the_defect_or_described_below,_by_their_numbers_in_this_cell,_xyz_in_Å": "the vacant site: -0.58 -0.40 -0.20; H 167: 0.00 0.00 0.00; H 168: -1.35 -1.78 -0.33; Zn 59: -0.49 1.08 1.24; In 12: -2.38 -1.42 1.16; In 31: 1.65 -0.87 -0.24; In 18: -2.27 -2.23 -1.92; O 133: -0.26 2.59 0.00; O 74: 1.00 -2.90 -0.66; O 98: 1.59 -0.69 1.99; O 121: -4.01 -1.47 -0.13; O 129: -2.24 -4.27 -1.14; O 139: -2.39 0.63 1.68; O 157: 2.51 1.18 -0.82; O 161: -1.01 -2.44 2.48; O 125: -2.43 -0.38 -2.84; Zn 56: -0.44 2.46 -1.90; O 82: -0.65 -2.90 -3.24; Zn 53: 1.69 2.76 -0.07; O 150: 0.54 1.21 -2.96; O 96: 0.21 1.30 3.06; O 120: 2.50 -1.12 -2.25; O 107: -4.26 -3.02 -2.39; In 41: -0.86 -5.52 -0.34; In 7: 0.28 -0.79 3.80; In 28: 1.49 -2.98 -2.77; O 108: -3.68 -1.55 2.87", "about_this_form": ["The film doesn't go back once this defect is undone, so its changes include a lasting rearrangement."], "atoms": [{"line": "O 1s of atom 74", "is": "the most changed O within 4 Å", "neighbours_(and_how_many_O_each_metal_has)": "In at 2.13 Å (6 O), In at 2.17 Å (6 O), In at 2.17 Å (5 O)", "from_the_defect_Å": 2.62, "in_the_perfect_film": "In at 2.17 Å (5 O), In at 2.18 Å (6 O), In at 2.20 Å (6 O), In at 2.26 Å (6 O)", "moved_from_there_Å": 0.15, "initial-state_shift_in_r²SCAN_eV": -0.72, "of_which_the_change_from_the_perfect_film_eV": -0.69, "shift_with_the_hole_eV": {"r²SCAN": -0.85, "LAK": -0.86, "HSE06": -0.87}}, {"line": "Zn 2p of atom 59", "is": "the nearest metal to an H on metal", "neighbours": "O at 1.96, 1.96 and 2.00 Å; H at 1.71 Å; nearest metal Zn at 3.05 Å", "from_the_defect_Å": 1.71, "in_the_perfect_film": "O at 1.95, 1.96, 2.01 and 2.07 Å; nearest metal Zn at 2.89 Å", "moved_from_there_Å": 0.16, "initial-state_shift_in_r²SCAN_eV": 0.53, "of_which_the_change_from_the_perfect_film_eV": 0.53, "shift_with_the_hole_eV": {"r²SCAN": 0.21, "LAK": 0.16, "HSE06": 0.21}}, {"line": "In 3d of atom 12", "is": "the nearest metal to an H on metal", "neighbours": "O at 2.08, 2.12, 2.15 and 2.15 Å; H at 1.85 Å; nearest metal Zn at 3.13 Å", "from_the_defect_Å": 1.85, "in_the_perfect_film": "O at 2.11, 2.16, 2.22, 2.23, 2.23 and 2.32 Å; nearest metal Zn at 2.98 Å", "moved_from_there_Å": 0.15, "initial-state_shift_in_r²SCAN_eV": 0.2, "of_which_the_change_from_the_perfect_film_eV": 0.36, "shift_with_the_hole_eV": {"r²SCAN": 0.01, "LAK": -0.03, "HSE06": 0.05}}], "other_atoms_within_4_Å": {"columns": "the atom (and its neighbours), its distance from the defect in Å, its initial-state shift in r²SCAN, and the change in that from the perfect film, in eV", "rows": ["In 31 (5 O and 1 H, was 6 O) 1.88 0.06 -0.05", "In 18 (5 O and 1 H, was 4 O) 1.89 0.06 -0.23", "O 133 (Zn4) 2.60 0.27 0.32", "O 98 (In3Zn) 2.64 0.04 -0.07", "O 121 (In3Zn, was In2Zn) 2.68 -0.19 -0.07", "O 129 (In3) 2.77 -0.27 -0.04", "O 139 (In2Zn2) 2.81 0.27 0.33", "O 157 (In2Zn2) 2.90 -0.08 0.00", "O 161 (In4) 2.90 0.04 0.25", "O 125 (In3, was In3Zn) 3.07 -0.48 -0.55", "Zn 56 (4 O, was 5 O) 3.14 -0.04 0.15", "O 82 (In3Zn) 3.20 -0.06 -0.10", "Zn 53 (4 O) 3.24 -0.01 0.17", "O 150 (In2Zn) 3.24 -0.17 0.08", "O 96 (InZn3, was In2Zn3) 3.33 -0.10 0.01", "O 120 (In4) 3.55 -0.48 -0.25", "O 107 (In4) 3.77 -0.05 -0.39", "In 41 (5 O) 3.77 0.30 0.17", "In 7 (6 O) 3.89 0.17 0.07", "In 28 (6 O) 3.93 -0.44 -0.30", "O 108 (In4) 3.97 0.15 0.19"]}, "initial-state_shifts_in_r²SCAN_of_the_cell's_95_O": {"mean_change_from_the_perfect_film_of_the_15_within_4_Å_eV": -0.06, "greatest_eV": {"here": 0.55, "at_the_same_sites_in_the_perfect_film": 0.6}, "number_over_+0.8_eV": {"here": 0, "at_the_same_sites_in_the_perfect_film": 0}}, "mean_seconds_for_one_hole_on_16_vCPUs,_with_the_last_two_starting_from_r²SCAN's_orbitals": {"the start in PBEsol": 227, "r²SCAN": 407, "LAK": 515, "HSE06": 2156}, "run_times": ["r²SCAN ground state, with core levels and field gradients, in VASP, 2 runs (168 to 169 atoms): 607 to 707 s each on 16 vCPUs (AMD EPYC).", "single points with a core hole in r²SCAN, then LAK, then HSE06, in VASP, 3 runs (169 atoms): 3,062 to 3,726 s each on 16 vCPUs (AMD EPYC, Intel Xeon).", "LAK ground state, with core levels and field gradients, in VASP (169 atoms): 583 s on 16 vCPUs (AMD EPYC).", "HSE06 ground state, with core levels and field gradients, in VASP (169 atoms): 2,010 s on 16 vCPUs (AMD EPYC)."]}